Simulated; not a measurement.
{"formula": "Mn2Si4O11", "space_group": "P-1", "property": "refractive index and optical absorption", "method": {"name": "r²SCAN+U by independent particles, moved to HSE06's gap, without excitons, local fields, phonons or spin–orbit coupling", "program": "dft", "known_error": "We have no test on magnets, and in our tests on 54 other crystals with direct gaps over 1.2 eV, it missed the refractive index measured below the gap by 3% on average."}, "notes": ["In a magnet one shift for all transitions is crude, and those within an ion's own shell, which colour many such crystals, are missing.", "The onsets share the error of HSE06's gap. In our tests on 44 magnetic insulators of 3d metals, HSE06 missed the measured gap, mostly an edge of absorption, by 0.7 eV on average, and was usually too wide.", "Coordinates of k are in the reciprocal axes of the conventional cell.", "The remaining notes are on the crystal's structure and ground state.", "In our tests on oxides, the gap in r²SCAN with a U missed measured ones by 0.5 eV on average, and was about as often too wide as too narrow.", "r²SCAN+U can choose the wrong magnetic order, or give one to a crystal that really has none."], "values": {"refractive_index_at_long_wavelengths": 1.75, "electronic_permittivity": 3.05, "refractive_index_at_589_nm": 1.78, "refractive_index_at_589_nm_by_polarisation": {"at 24° from b": 1.65, "at 45° from a": 1.81, "at 10° from c": 1.87}, "birefringence_at_long_wavelengths": 0.196, "birefringence_at_589_nm": 0.224, "abbe_number": 30, "onset_of_direct_absorption_at_1_per_μm_eV": 3.96, "onset_above_band_gap_eV": 0.14, "onset_of_direct_absorption_at_10_per_μm_eV": 4.16, "direct_absorption_at_589_nm_per_μm": 0, "efficiency_of_an_ideal_solar_cell_0.5_μm_thick_by_direct_absorption_percent": 0.0}, "structure": {"cell": {"a": 7.099, "b": 7.491, "c": 8.339, "alpha": 97.35, "beta": 104.09, "gamma": 110.37}, "sites": [["Mn", "2i", 0.1339, 0.3731, 0.1092], ["Mn", "2i", 0.3542, 0.6256, 0.8913], ["Si", "2i", 0.0584, 0.7991, 0.2879], ["Si", "2i", 0.2189, 0.0176, 0.8897], ["Si", "2i", 0.2283, 0.3778, 0.521], ["Si", "2i", 0.4867, 0.7956, 0.294], ["O", "2i", 0.0018, 0.9697, 0.2116], ["O", "2i", 0.0095, 0.233, 0.5455], ["O", "2i", 0.0795, 0.4016, 0.8695], ["O", "2i", 0.1556, 0.8047, 0.9365], ["O", "2i", 0.1915, 0.4252, 0.3378], ["O", "2i", 0.3067, 0.8561, 0.3363], ["O", "2i", 0.3224, 0.5776, 0.6671], ["O", "2i", 0.3459, 0.2105, 0.0479], ["O", "2i", 0.3675, 0.0256, 0.7687], ["O", "2i", 0.3815, 0.257, 0.5479], ["O", "2i", 0.3849, 0.6057, 0.1281]], "relaxed_in": "r²SCAN+U (U = 1.7 eV on Mn)", "starting_structure": "a calculated one from the Materials Project"}, "ground_state": {"method": "r²SCAN+U", "program": "dft", "energy_above_hull_meV_per_atom": 80, "magnetic_order": "ferrimagnetic"}, "notes_on_the_results": {"notes": ["Every transition is moved up by 1.56 eV, which makes the least direct gap 3.91 eV, as in HSE06. The band gap in HSE06 is 3.82 eV, and without a phonon or the flip of a spin nothing is absorbed between the two.", "The transition across r²SCAN+U's least direct gap, at the zone-boundary point k = (0, 0.5, −0.5), is forbidden or nearly so: its Kane energy 2|p|²/m is under 0.01 eV. The first transition at that point whose mean Kane energy is 1 eV or more lies 2.84 eV higher.", "Some polarisation reaches 1 per μm at 3.93 eV, and at 4.21 eV all of them do, a spread of 0.28 eV. The first polarisation lies at 37° from a and the last at 31° from a, 53° apart.", "Up to 11 eV, the mean ε₂, smoothed by 0.1 eV, has peaks of 1.0 at 4.2 eV, 2.0 at 6.5 eV and 2.1 at 7.0 eV.", "The remaining notes are on the crystal's structure and ground state.", "Its opposed Mn moments are equal, as in an antiferromagnet, and it counts as ferrimagnetic only because no symmetry relates their sites."]}, "run_times": {"this_property": ["HSE06 single point with band energies (34 atoms, 3×3×3 k-mesh, bands at 8 k-points, spin-polarised): 87 s on 16 vCPUs (AMD EPYC).", "r²SCAN+U single point with independent-particle optics (34 atoms, 96 k-points, 48-point k-mesh for the optics, 222 bands, k·p interpolation between the k-points, spin-polarised): 1.9 min on 16 vCPUs (AMD EPYC).", "r²SCAN+U single point with independent-particle optics (34 atoms, 96 k-points, 1 k-point for the optics, 66 empty bands, spin-polarised): 1.7 min on 16 vCPUs (AMD EPYC).", "Together these used 81 vCPU-minutes."]}}